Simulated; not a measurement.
{"formula": "HfVCo", "space_group": "Imma", "property": "electric field gradients and quadrupole couplings", "method": {"name": "r²SCAN", "program": "dft", "known_error": "In our tests on 74 crystals, 83 quadrupole couplings of various elements lay typically 10% from the measured ones, and within 25% four times in five, though small ones can be far off."}, "notes": ["The gradients are for atoms at rest. Vzz is the tensor's principal value of largest size. A coupling is the size of eQVzz/h, for the isotope's tabulated quadrupole moment Q (Stone, IAEA, INDC(NDS)-0833, 2021).", "Spin–orbit coupling is left out, which can move the gradients at and beside Hf. In our tests it moved some heavy elements' by next to nothing, and Bi's in Bi₂Se₃ by over half.", "The remaining notes are on the crystal's structure and ground state.", "r²SCAN puts the magnetic metals Cr, Fe and Co too low in energy beside many of their compounds, so one that has been made can seem unstable, most of all where that element is among its competing phases."], "caution": "Some of these results are doubtful; see the notes after them.", "values": {"sites": {"Hf": {"Vzz_1e21_V_per_m2": -8.62, "asymmetry": 0.97, "isotope": "177Hf", "quadrupole_coupling_size_MHz": 702, "highest_NQR_line_MHz": 135}, "V": {"Vzz_1e21_V_per_m2": 0.96, "asymmetry": 0.69, "Vzz_axis": "at 28° to its shortest bond (to V)", "isotope": "51V", "quadrupole_coupling_size_MHz": 1.2, "highest_NQR_line_MHz": 0.245}, "Co": {"Vzz_1e21_V_per_m2": -1.88, "asymmetry": 0.74, "isotope": "59Co", "quadrupole_coupling_size_MHz": 19.1, "highest_NQR_line_MHz": 3.85}}}, "structure": {"cell": {"a": 4.852, "b": 5.139, "c": 7.016}, "sites": [["Hf", "4e", 0, 0.25, 0.6247], ["V", "4c", 0.25, 0.25, 0.25], ["Co", "4a", 0, 0, 0]], "relaxed_in": "r²SCAN", "starting_structure": "a calculated one from the Alexandria database"}, "ground_state": {"method": "r²SCAN", "program": "dft", "energy_above_hull_meV_per_atom": 60, "magnetic_order": "none"}, "notes_on_the_results": {"notes": ["By Löwdin's projections, V's d orbitals hold 4.02 electrons, and dxy + dx²−y² − (dxz + dyz)/2 − dz² is −0.28, with z along the axis of Vzz. These counts move charge from anions to cations, so they compare only between sites with like neighbours, and to about 0.03 electron. A positive imbalance makes Vzz more positive, but uneven p orbitals, which aren't counted, often outweigh it.", "At Hf and Co, a coarser mesh of k-points may change the gradient by up to a quarter, or by 0.04 × 10²¹ V/m² where it is small.", "Where the asymmetry is near 1, Vzz's sign and axis say little."]}, "run_times": {"this_property": ["r²SCAN single point with electric field gradients (6 atoms, 17×17×17 k-mesh): 27 s on 16 vCPUs (AMD EPYC).", "r²SCAN single point with electric field gradients (6 atoms, 13×13×13 k-mesh): 33 s on 4 vCPUs (AMD EPYC).", "r²SCAN single point (6 atoms, 10×10×10 k-mesh): 28 s on 4 vCPUs (AMD EPYC).", "Together these used 11 vCPU-minutes."]}}